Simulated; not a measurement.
{"subject": "Segregation of Zn in place of Al to the coincidence interface of Al-terminated θ-CuAl2(001) with TiN(001)", "series": ["Guests in place of Al at the coincidence interface of Al-terminated θ-CuAl2(001) with TiN(001), in which the guest changes", "Zn in place of Al at the interfaces of CuAl2 (θ phase), in which the other material or the faces that meet changes"], "method": "Plane-wave PAW r²SCAN, at a cutoff of 510 eV, with no spin–orbit coupling, zero-point energy or entropy. The periodic cell has 136 sites and one guest for every 0.72 nm² of the interface, 8.5 Å from its images. Its size is fixed, and its second interface, whose atoms are held, is 15.1 Å away across the CuAl2. The learned potential PET-MAD proposed forms at the interface from 10 starts. r²SCAN relaxed 2 of those forms, mostly the likeliest to be lowest. The perfect crystal, in a cell of 96 sites, was searched likewise. Throughout, the perfect crystal included, the guest replaces one Al atom. It may prefer another sort of site, which isn't compared here. A guest beside a vacancy wasn't tried, and a large one may lie lower there. Nor was it tried on the sites of the TiN or inside that, where it may lie lower. Relaxations ran to 0.015 eV/Å, looser than the program's default, on 5 k-points with a Gaussian smearing of 0.25 eV. Each energy is a single point on 35 k-points, at a smearing of 0.15 eV, with a search for lower electronic states, extrapolated to no smearing. In those the program solves a few k-points and interpolates to the rest, which isn't its default, and the search's trials take a coarser mesh. The other cells' meshes are about as dense. The other methods are such single points on r²SCAN's lowest structures, scaled to their own volume of CuAl2: PBEsol (480 eV, lengths × 1.0011) and RPBE (480 eV, lengths × 1.0199). Neighbours are an element's atoms up to 1.25 times as far as its nearest. A segregation energy is a form's energy less that of the guest's lowest form in the perfect crystal, so a negative one means that the interface binds it. Whether the guest would dissolve or precipitate isn't tested.", "known_errors": "In our tests on 6 cases at interfaces, twice the area moved the lowest segregation energy by 0.04 eV on average (8% of the mean size, and at most 0.11 eV), and the change in the work of separation by 0.07 eV on average (8% of the mean size, and at most 0.18 eV). Harder searches on other potentials found a form over 0.05 eV lower, in the bulk or at the interface, in none of 20 random cases, and on the faces in 4 of 20. None of those tests had a compound wire or SiO2. ", "lab_check": "Too few measurements could be compared to pass or fail our segregation energies at interfaces. Against the only one, a loosely measured enthalpy at Al's interface with Al₂O₃, r²SCAN bound the guest too weakly, by 57% of the measured size.", "clean_interface": {"method": "r²SCAN", "surface_cells_of_wire_and_partner": [1, 4], "angle_between_their_shortest_lattice_vectors_deg": 0.0, "wire_strain_percent": 0, "partner_principal_strains_percent": [0.3, 0.3], "wire_thickness_A": 15.1, "partner_thickness_A": 8.5, "wire_atoms_in_a_full_layer": 12, "wire_atoms_added_at_the_interface": 0, "wires_outer_layers": [{"atoms": 8, "spacing_from_the_partners_first_layer_A": 2.02}, {"atoms": 4, "spacing_from_the_partners_first_layer_A": 3.23}], "pairs_across_the_interface": {"Al-N": {"shortest_A": 1.96, "within_2.3_A": {"pairs_per_nm2": 11.1, "mean_A": 1.96}}, "Al-Ti": {"shortest_A": 2.92, "within_3.37_A": {"pairs_per_nm2": 44.4, "mean_A": 2.97}}, "Cu-N": {"shortest_A": 3.82}, "Cu-Ti": {"shortest_A": 3.28, "within_3.5_A": {"pairs_per_nm2": 5.6, "mean_A": 3.28}}}, "work_of_separation_J_m2": 1.68, "work_of_adhesion_against_a_perfect_face_J_m2": 1.68, "work_of_parting_one_layer_within_the_wire_J_m2": 2.53, "found_by": "learned potentials' searches over translations and the number of the wire's formula units, with the lowest forms relaxed in r²SCAN. The orientation and termination were chosen, and the interface was kept sharp."}, "in_the_perfect_crystal": [{"form": "in place of Al", "r²SCAN": {"site_without_the_guest": {"neighbours": "4 Cu at a mean 2.56 Å and 11 Al at a mean 3.04 Å", "Voronoi_volume_A3": 15.6}, "guest_to_neighbours_A": {"Cu": [2.56, 2.56, 2.57, 2.57], "Al": [2.7, 2.81, 2.82, 3.07, 3.07, 3.08, 3.08, 3.16, 3.16, 3.21, 3.21]}, "guest_Voronoi_volume_A3": 15.5, "largest_move_of_the_host_A": 0.03, "guest_Bader_charge_e": -0.07}}], "at_the_interface": [{"form": "in place of Al, 1.0 Å from the plane", "such_places_per_nm2": 11.11, "r²SCAN": {"site_without_the_guest": {"neighbours": "1 N at a mean 1.96 Å and 2 Cu at a mean 2.44 Å", "Voronoi_volume_A3": 15.6}, "guest_to_neighbours_A": {"N": [2.1], "Cu": [2.44, 2.45], "Al": [2.64, 2.98, 2.99, 3.01, 3.01]}, "guest_Voronoi_volume_A3": 15.8, "largest_move_of_the_host_A": 0.06, "guest_Bader_charge_e": -0.04, "segregation_energy_eV": -0.04}}], "lowest_form": {"segregation_energy_eV": {"r²SCAN": -0.04, "PBEsol": 0.01, "RPBE": 0.0}, "agreement": "In r²SCAN, PBEsol and RPBE the value is within 0.05 eV of zero."}, "cohesion": {"method": "The cell is parted between its two materials by 13 Å of vacuum, with a dipole correction, and relaxed. The change in the work of separation is the guest's energy on the faces less that in its lowest form at the interface (Rice and Wang's measure), so a positive one strengthens it and a negative one embrittles it. This is ideal brittle parting, with no plasticity, and it matters only as far as the guest gathers there. r²SCAN relaxed 3 of the potential's forms on the faces. The two materials stay joined at the cell's second interface.", "lab_check": "This sort missed its lab check, of the sign of a guest's effect on adhesion. With the guest in the lowest form that counted on either face, r²SCAN (in some cases r²SCAN+rVV10) had the right sign in 12 of 13 cases where it lowers a measured adhesion, and in 6 of 11 where it raises one (3 of 11 before we found values on oxides' faces unsound, and stopped counting them). With the guest kept on the wire's face those were 9 of 13 and 9 of 11. Most of the measurements are loose, and a bare face can be far more reactive than a real one.", "with_the_guest_on_the_face_of_the_wire": {"form": "in place of Al, in the outermost plane of the face of CuAl2", "r²SCAN": {"site_without_the_guest": {"neighbours": "2 Cu at a mean 2.46 Å and 8 Al at a mean 3.01 Å"}, "guest_to_neighbours_A": {"Cu": [2.49, 2.49], "Al": [2.53, 2.72, 2.96, 2.96]}, "largest_move_of_the_host_A": 0.11, "guest_Bader_charge_e": -0.21, "change_in_work_function_eV": 0.08, "segregation_energy_eV": -0.26}, "change_in_work_of_separation_eV_per_guest": {"r²SCAN": -0.22, "PBEsol": -0.26, "RPBE": -0.31}, "at_this_coverage": {"r²SCAN": {"J_m2": -0.05, "percent_of_the_clean_work": -2.9}}, "agreement": "The methods agree on the sign. In r²SCAN, PBEsol and RPBE it lowers the work of separation of the interface. They span 0.09 eV, or 29% of the largest."}, "with_the_guest_on_the_face_of_the_other_material": {"form": "2.8 Å beyond the outermost plane of the face of TiN, with one Al site left empty on the other face", "r²SCAN": {"site_without_the_guest": {"neighbours": "2 Cu at a mean 2.46 Å and 8 Al at a mean 3.01 Å"}, "guest_to_neighbours_A": {"Ti": [2.92], "N": [3.5, 3.51, 3.51, 3.51]}, "largest_move_of_the_host_A": 0.3, "guest_Bader_charge_e": -0.01, "change_in_work_function_eV": 0.05, "segregation_energy_eV": 1.65}, "change_in_work_of_separation_eV_per_guest": {"r²SCAN": 1.69, "PBEsol": 1.75, "RPBE": 1.08}, "at_this_coverage": {"r²SCAN": {"J_m2": 0.38, "percent_of_the_clean_work": 22.4}}, "agreement": "The methods agree on the sign. In r²SCAN, PBEsol and RPBE it raises the work of this parting, which isn't the easiest. They span 0.67 eV, or 38% of the largest."}}, "structure": {"about": "The lowest form at the interface, relaxed in r²SCAN, in Å, from the guest outwards. The interface is normal to z.", "cell": [[6.001, 6.001, 0.0], [-6.001, 6.001, 0.0], [0.0, 0.0, 23.593]], "atoms": "Zn 0.00 0.00 0.00; N 0.05 -0.04 2.10; Cu 1.56 1.48 -1.16; Cu -1.48 -1.56 -1.16; Al 0.59 -0.58 -2.51; Ti -1.44 1.44 2.15; Al 0.09 -2.98 0.07; Ti -1.42 -1.51 2.15; Al 2.98 -0.09 0.07; Ti 1.51 1.43 2.14; Al -3.01 -0.10 0.07; Al 0.10 3.01 0.07; Ti 1.53 -1.52 2.16; Al -2.40 0.52 -2.55; Al -0.51 2.40 -2.55; N -2.95 -0.04 2.04; N 0.05 2.96 2.04; N 0.05 -3.04 2.04; N 3.04 -0.04 2.04; Al -2.93 2.93 0.09; Cu -1.45 -1.54 -3.65; Ti 0.05 -0.04 4.22; Cu 1.55 1.46 -3.65; Al -2.92 -3.08 0.09; Al 2.49 -2.48 -2.55; Al -0.51 -3.60 -2.55; Al 3.60 0.51 -2.54; N -2.95 2.96 2.05; N -1.45 1.46 4.19; N -1.45 -1.54 4.20; N 1.55 1.46 4.19; N -2.95 -3.04 2.05; N 1.55 -1.54 4.20; Cu -1.46 4.46 -1.13; Cu -4.46 1.46 -1.13; Al -0.49 0.50 -4.87; Al -3.52 -2.48 -2.55; Ti -2.96 -0.04 4.17; Ti 0.05 2.97 4.17; Ti -4.45 1.47 2.15; Ti -1.46 4.46 2.15; Ti 0.05 -3.04 4.17; Ti 3.05 -0.04 4.17; Ti -4.45 -1.54 2.15; Ti -1.46 -4.53 2.15; Al 0.59 -2.50 -4.87; Al 2.50 -0.58 -4.87; Ti -2.95 2.96 4.18; Cu -4.45 1.46 -3.65; Cu -1.45 4.46 -3.65; Al -2.41 2.42 -4.87; Ti -2.95 -3.04 4.18; Al -0.02 -5.98 0.08; Al -5.40 -0.59 -2.54; Al -3.50 -0.58 -4.87; Al 0.59 3.50 -4.87; N -4.45 1.46 4.20; N -1.45 4.46 4.20; N -5.96 -0.04 2.04; N -4.45 -1.54 4.19; N -1.45 -4.54 4.19; N 0.05 -0.04 6.35; Cu -1.45 -1.54 -6.07; Cu 1.55 1.46 -6.07; Al -2.41 -3.58 -4.87; Ti -1.45 1.46 6.31; Ti -1.45 -1.54 6.31; Ti 1.55 1.46 6.31; Ti 1.55 -1.54 6.31; N -2.95 -0.04 6.34; N 0.05 2.96 6.34; N 0.05 -3.04 6.34; N 3.05 -0.04 6.34; Ti -5.95 -0.04 4.17; Al 0.59 -0.57 -7.28; Al -0.49 -5.50 -4.87; N -2.95 2.96 6.34; N -2.95 -3.04 6.34; Cu -4.45 1.46 -6.07; Cu -1.45 4.46 -6.07; Al -2.41 0.50 -7.28; Al -0.49 2.42 -7.29; Ti -4.45 1.46 6.31; Ti -1.45 4.46 6.31; Ti -4.45 -1.54 6.30; Ti -1.45 -4.54 6.30; Al 2.51 -2.51 -7.28; Al -0.49 -3.58 -7.29; Al 3.59 0.50 -7.28; Ti 0.06 -0.05 8.42; Al -3.49 -2.51 -7.28; N -1.45 1.46 8.38; N 1.56 -1.54 8.38; N -1.45 -1.54 8.40; N 1.56 1.46 8.40; N -5.95 -0.04 6.34; Cu -1.45 -1.54 -8.47; Cu 1.55 1.46 -8.47; Ti -2.94 -0.03 8.42; Ti 0.05 2.95 8.42; Ti 0.05 -3.05 8.42; Ti 3.06 -0.03 8.42; Al -5.41 -0.57 -7.28; Ti -2.95 2.97 8.42; Ti -2.95 -3.03 8.42; N -4.45 -1.54 8.38; N -4.45 1.46 8.40; N -1.45 4.46 8.40; N -1.45 -4.54 8.38; Cu -4.45 1.46 -8.48; Cu -1.45 4.46 -8.47; Al -0.49 0.50 -9.68; Al 0.60 -2.50 -9.68; Al 2.51 -0.58 -9.68; Al -2.40 2.42 -9.68; Ti -5.94 -0.05 8.42; Al -3.49 -0.58 -9.68; Al 0.60 3.50 -9.68; Cu -1.45 -1.54 10.32; Cu 1.56 1.46 10.32; Al -2.40 -3.58 -9.68; Cu -1.45 -1.54 -10.87; Cu 1.55 1.46 -10.87; Al -0.49 -5.50 -9.68; Cu -4.45 1.46 10.32; Cu -1.45 4.46 10.32; Al 0.56 -0.54 11.51; Al -2.44 0.47 11.51; Al -0.45 2.46 11.51; Cu -4.45 1.46 -10.87; Cu -1.45 4.46 -10.87; Al -0.45 -3.54 11.51; Al 3.56 0.47 11.51; Al 2.55 -2.53 11.51; Al -3.45 -2.53 11.51; Al -5.44 -0.54 11.51"}, "run_times": ["relaxations with the learned potential PET-MAD, which propose the guest's sites, 3 runs (96 to 136 atoms): 36 to 106 s each on 16 vCPUs (AMD EPYC, Intel Xeon).", "r²SCAN relaxation, 11 runs (96 to 136 atoms): 94 to 1,364 s each on 8 vCPUs (AMD EPYC, AMD EPYC 9755, Intel Xeon).", "r²SCAN single point, with a search for lower electronic states, in the DFT code, 2 runs (96 atoms): 342 to 359 s each on 8 vCPUs (AMD EPYC).", "PBEsol stresses of the perfect crystal, for its lattice, in the DFT code (6 atoms): 51 s on 16 vCPUs (AMD EPYC).", "PBEsol single point, with a search for lower electronic states, in the DFT code, 2 runs (96 atoms): 172 to 186 s each on 8 vCPUs (AMD EPYC, Intel Xeon).", "RPBE stresses of the perfect crystal, for its lattice, in the DFT code (6 atoms): 49 s on 16 vCPUs (AMD EPYC).", "RPBE single point, with a search for lower electronic states, in the DFT code, 2 runs (96 atoms): 186 to 235 s each on 8 vCPUs (AMD EPYC).", "r²SCAN single point, with a search for lower electronic states, in the DFT code, 2 runs (136 atoms): 574 to 794 s each on 16 vCPUs (AMD EPYC, Intel Xeon).", "PBEsol single point, with a search for lower electronic states, in the DFT code, 3 runs (136 atoms): 29 to 34 s each on one H100.", "PBEsol single point, with a search for lower electronic states, in the DFT code (136 atoms): 371 s on 16 vCPUs (AMD EPYC).", "RPBE single point, with a search for lower electronic states, in the DFT code, 3 runs (136 atoms): 23 to 28 s each on one H100.", "RPBE single point, with a search for lower electronic states, in the DFT code (136 atoms): 401 s on 16 vCPUs (AMD EPYC).", "r²SCAN single point, with a search for lower electronic states, in the DFT code (136 atoms): 48 s on one H200.", "r²SCAN single point, with a search for lower electronic states, in the DFT code, 2 runs (136 atoms): 52 to 61 s each on one H100.", "PBEsol single point, with a search for lower electronic states, in the DFT code (136 atoms): 27 s on one H200.", "RPBE single point, with a search for lower electronic states, in the DFT code (136 atoms): 24 s on one H200."]}